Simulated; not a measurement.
{"formula": "BiIn3Te2", "space_group": "I4/mmm", "property": "surface energy and work function", "of": {"face": "(1 0 1)", "terminations": ["Bi, with In at 0.71 Å beneath it as cut", "In, with Te at 0.70 Å, In at 1.43 Å and Te at 2.16 Å beneath it as cut"]}, "method": {"name": "r²SCAN+rVV10 on a slab", "program": "dft", "known_error": "In our r²SCAN tests, work functions were 0.2 eV too low on average and up to 0.7 (37 faces of 16 crystals), and five elements' mean surface energies within 21% of measurement; compounds' are untested."}, "notes": ["The surface stress is rough: in our test on one face of a metal, it went from 0.8 to 1.9 N/m with the mesh and the thickness.", "The slab's two sides differ, so its energy and stress are their means, and any pair of numbers is in the order of the terminations.", "The slab is bare and stoichiometric. A learned potential (PET-OMat) chose its cut and starting positions, from which r²SCAN+rVV10 relaxed it, with its middle held. A reconstruction may have been missed, and no other thickness was tried.", "The values leave out spin–orbit coupling."], "values": {"mean_surface_energy_J_per_m2": 0.56, "work_function_eV": [4.5, 4.39], "mean_tensile_surface_stress_averaged_over_directions_N_per_m": 0.6, "outer_atoms_move_out_from_slab_middle_A": [{"Bi": 0.06}, {"In": 0.06}]}, "structure": {"cell": {"a": 4.398, "c": 18.487}, "sites": [["Bi", "2a", 0, 0, 0], ["In", "2b", 0, 0, 0.5], ["In", "4e", 0, 0, 0.1661], ["Te", "4e", 0, 0, 0.3294]], "relaxed_in": "r²SCAN+rVV10", "starting_structure": "a calculated one from the Alexandria database", "slab": {"atoms": 24, "thickness_A": 17.1, "surface_cell": {"a": 4.4, "b": 9.75, "gamma": 103.0}}}, "ground_state": {"method": "r²SCAN+rVV10", "program": "dft", "energy_above_hull_meV_per_atom": 30, "magnetic_order": "none"}, "notes_on_the_results": {"notes": ["The cut breaks 9.6 In–Te (3.11 Å) and 7.2 Bi–In (3.07 to 3.11 Å) bonds per nm², for the two new faces together.", "Another cut of this face gives 0.54 J/m².", "Another cut of this face gives 0.58 J/m²."]}, "run_times": {"this_property": ["The learned potential PET-OMat, first guess at the structure, which DFT may not use (6 atoms): 8 s on 4 vCPUs (Intel Xeon).", "The learned potential PET-OMat, screening and relaxations of candidate slabs, 3 runs (at most 112 atoms): from 36 s (1 face) to 5.2 min (13 faces) on 16 vCPUs (AMD EPYC), summing to 6.8 min.", "r²SCAN+rVV10 relaxation in a fixed cell (12 atoms, 81 k-points, cell with vacuum, 4 steps): 6 s on 16 vCPUs (AMD EPYC).", "r²SCAN+rVV10 single point, 3 runs: from 25 s (12 atoms, 169 k-points, cell with vacuum) to 1.9 min (6 atoms, 1,701 k-points) on 4 vCPUs (Intel Xeon), summing to 2.9 min.", "r²SCAN+rVV10 relaxation in a fixed cell, 4 runs (cell with vacuum): from 41 s (30 atoms, 36 k-points, 4 steps) to 6.0 min (48 atoms, 20 k-points, 7 steps) on 16 vCPUs (Intel Xeon), summing to 11 min.", "r²SCAN+rVV10 single point, 6 runs: from 36 s (6 atoms, 1,248 k-points) to 3.5 min (48 atoms, 42 k-points, cell with vacuum) on 16 vCPUs (Intel Xeon), summing to 13 min.", "Together these used 8.5 vCPU-hours.", "These runs were for 5 cuts of its faces together."]}}